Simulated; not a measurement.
{"title": "A matched pair for the selective deposition of Mo: Mo(CO)₆, with no inhibitor, on H-terminated Ge and on SiO₂", "precursor": "Mo(CO)₆ [hexacarbonylmolybdenum]", "co-reactant": "H₂ [hydrogen]", "series": ["Selective deposition: Mo(CO)₆ [hexacarbonylmolybdenum], with no inhibitor, on two surfaces. The first is each member in turn, and the second is amorphous SiO₂ with 4.1 OH per nm²", "Selective deposition: each precursor, with no inhibitor, on two surfaces. The first is Ge(100)-(2×1), with one H on each dimer atom, and the second is amorphous SiO₂ with 4.1 OH per nm²"], "method": "Plane-wave PAW DFT, on periodic slabs. Learned potentials quenched any glass and proposed the poses and paths, and r²SCAN+rVV10 refined the lowest, so it gives the structures, bond lengths and charges. The other functionals' energies are single points on those structures, with hybrids only where the slab has a gap. A lower pose or path may exist, and only a few sorts of first reaction were searched.", "known_errors": "Such calculations failed our test of whether they predict a measured selectivity. A kinetic rule, which we fixed beforehand, turned their energies into a call of growth on one surface, on the other, or with no selectivity. It was right for 22 of 50 published cases (44%), where always saying “no selectivity” is right for 25. Of the 25 selective cases it got 6 and had 3 backwards, and it called 9 of the other 25 selective. Where all the functionals agreed it was right for 19 of 38. On 24 further cases it got 11, as does that same guess. This tests the slabs, the energies and that rule together, and says nothing of any one energy's accuracy. The simpler comparisons of rates that are given here weren't tested themselves, and neither they nor the methods' agreement should be read as a forecast of whether or where a film grows. Each surface is one small, ideal patch, which is taken to stay as it is. A rate is that of the most reactive site that was found, however scarce, so a face with few such sites can seem as reactive as one with many. Steps, grain boundaries, dirt, later reactions, the precursor's decomposition in the gas and the growth of nuclei are left out, so a ratio of first steps' rates isn't a film's selectivity. This method's transition states missed our check against measurements: r²SCAN+rVV10 put 18 of 19, mostly of small molecules on silicon and metals, lower against the gas than experiments do, and was off by 0.38 eV on average (76% of their mean size, or 3.7 decades in a rate at 250 °C), and rev-vdW-DF2 by 0.30 eV (59%). A second check judged r²SCAN+rVV10's mean errors by pass marks that we fixed beforehand. Its measurements are mostly of small molecules, and its desorptions mostly of weakly bound ones, near 200 K. The 55 free-energy barriers to desorption from metals were 22% off, mostly too high, which passes, but is no better than guessing one value for all (rev-vdW-DF2 was 30% off, mostly too low, and misses). Without Au and Ag r²SCAN+rVV10's error is 32%, which would miss. The 31 on bare oxides and graphite were 18% off, which passes (rev-vdW-DF2 was 29% off, and misses). The 20 prefactors of desorption were 1.5 decades off, mostly too high, which only just passes, but is no better than guessing one value for all. The 16 free-energy barriers to a first reaction on metals were 26% off, mostly too low, which misses (rev-vdW-DF2 was 26% off, mostly too low, and misses). The 14 free-energy barriers to a layer's decomposition on metals were 51% off, mostly too high, which misses, and is no better than guessing one value for all (rev-vdW-DF2 was 50% off, and misses). The worst was four times too high, in a perfect layer that left its fragments no free site, and 3 more layers gave no value. The 10 chances that a precursor reacts at a collision were 4.2 decades off, too high in 8, which misses, and is no better than guessing one value for all (rev-vdW-DF2 was 4.0 decades off, too high in 8, and misses). About half of those references are our estimates from the dose that saturates a face, whereas the calculation is for its best site. The 12 chances that H₂ or CH₄ reacts at a collision with a metal were 1.6 decades off, too high in 12, which passes (rev-vdW-DF2 was 1.0 decades off, too high in 10, and passes). The 43 full layers' densities were 27% off, which misses. On metals the outcome was right for 42 of 43 molecules that react on heating, and 18 of 27 that leave whole, which misses. Another 5 of its slowest cases hadn't ended. No rate was checked for a precursor of Mo, Ru or Hf, on a native oxide, or for any precursor on a layer. Our H-terminated Ge(100) is taken to keep all its H, but a dimer's loss of H₂ costs only 1.3 eV on average in r²SCAN+rVV10. So a hot face has some bare dimers, whose reactions are left out, and can outweigh those that are given. The SiO₂ slab isn't in its lowest form. The values here count from the slab as it was prepared, unless they say otherwise.", "definitions": "Energies are electronic ones, in eV, with no zero-point term. A binding energy, a top and a reaction energy count from the surface and the molecule apart, and are negative where they lie lower. A reaction's top is its highest saddle, or what stands in for one, and its products may lie higher still. Its barrier is that top above the whole molecule's bound state, as it's given. No barrier was searched between that state and the gas or a path's start, so the desorption barrier is taken as the binding's size. A reaction's values are those of the site where its path was followed, and its product may lie lower at another. A table of the fastest reaction's rates takes each method's own fastest at each temperature. A star marks what is bound to the surface, and ·H a molecule or ligand that has taken up a hydrogen.", "rates": {"about": "Rates are by transition-state theory, from each named method's energies on r²SCAN+rVV10's structures, with a value for each temperature. The spread is the range of the methods' logarithms. rev-vdW-DF2 and optB88-vdW are close kin, so their agreement shows little. Gases are ideal, with their translation, rigid rotation, symmetry number and spin. Calculated vibrations are r²SCAN+rVV10's harmonic ones, of the whole molecule and of the surface's light atoms that it engages. A small imaginary one counts as real, and any under 50 cm⁻¹ is raised to that. Every site is taken to cover 0.2 nm², to match the calculated one, to ignore its neighbours and to trap each molecule that strikes it while it's empty. Desorption follows from that by detailed balance. “At once” marks a constant over kT/h, about 10¹³ s⁻¹, where this theory fails and no spread is given. A reaction's rate is how fast an unreacted site is converted for good, if that were its only reaction. A product can fall back until its by-product leaves, or until a further step uses it up, which is assumed to take a second. Only the time that a site spends unreacted is counted, so a rate can exceed that step's. The rate includes the wait for a molecule, so it can't exceed the collisions, and methods that all reach that limit may still differ on the barrier. Tunnelling, other conformers and a weakly bound molecule's free gliding are left out, so the spread isn't the whole error. These are single steps on an ideal face, and not rates of growth.", "celsius": [150, 250, 350], "pressures_Pa": {"precursor": 10, "co-reactant": 100}}, "surfaces": {"H-terminated Ge": {"is": "Ge(100)-(2×1), with one H on each dimer atom", "slab's_band_edges_from_the_vacuum_eV": {"r²SCAN+rVV10": {"highest_filled": -4.93, "lowest_empty": -3.54}, "HSE06-D3(BJ)": {"highest_filled": -5.11, "lowest_empty": -3.32}}}, "SiO₂": {"is": "amorphous SiO₂ with 4.1 OH per nm²", "note": "This is one patch of 1.5 nm² of one glass, whose sites differ from each other and from other patches'. It has strained small rings, and hollows about 5 Å deep.", "slab's_band_edges_from_the_vacuum_eV": {"r²SCAN+rVV10": {"highest_filled": -8.15, "lowest_empty": -1.93}, "HSE06-D3(BJ)": {"highest_filled": -9.09, "lowest_empty": -1.75}}}}, "precursor_on_the_clean_surfaces": {"H-terminated Ge": {"cell": "1.28 nm², 80 atoms before the gas, 2×2 k-points and 540 eV", "whole_molecule": {"held_by": "no bond or hydrogen bond, going by distances", "shortest_distances_Å": {"its C to the face's H": 2.73}, "binding_energy_eV": {"r²SCAN+rVV10": -0.45, "rev-vdW-DF2": -0.36, "optB88-vdW": -0.54, "HSE06-D3(BJ)": -0.59, "ωB97M-V": -0.53, "spread": "0.23 eV (51%)"}, "vibrations": "calculated", "desorption": {"log10_rate_constant_per_second": {"r²SCAN+rVV10": [12.6, "at once", "at once"], "rev-vdW-DF2": ["at once", "at once", "at once"], "optB88-vdW": [11.5, 12.5, "at once"], "HSE06-D3(BJ)": [10.9, 12.0, 12.7], "ωB97M-V": [11.6, 12.6, "at once"]}}}, "fastest_reaction_by_r²SCAN+rVV10_at_250_C": {"equation": "Mo(CO)₆ → Mo(CO)₅* + CO", "sort": "loss of its CO to the gas", "lengths_at_its_top_Å": {"Mo–C, parting": 3.04}, "barrier_eV": {"r²SCAN+rVV10": 1.36, "rev-vdW-DF2": 1.34, "optB88-vdW": 1.3, "HSE06-D3(BJ)": 1.32, "ωB97M-V": 1.3, "spread": "0.06 eV (4%)"}, "top_eV": {"r²SCAN+rVV10": 0.91, "rev-vdW-DF2": 0.99, "optB88-vdW": 0.76, "HSE06-D3(BJ)": 0.73, "ωB97M-V": 0.77, "spread": "0.26 eV (29%)"}, "reaction_energy_with_the_by_product_in_the_gas_eV": {"r²SCAN+rVV10": 0.52, "rev-vdW-DF2": 0.58, "optB88-vdW": 0.41, "HSE06-D3(BJ)": 0.32, "ωB97M-V": 0.26, "spread": "0.32 eV (62%)"}, "desorption_barrier_of_the_by_product_eV": "The products lie under 0.1 eV higher apart than where the path ended, which may be a strained state.", "vibrations": "calculated", "log10_prefactor_per_second_at_250_C": 13.7}, "log10_rate_of_the_fastest_reaction_per_site_per_second": {"r²SCAN+rVV10": [-10.7, -8.5, -7.0], "rev-vdW-DF2": [-11.6, -9.2, -7.6], "optB88-vdW": [-8.9, -7.1, -5.8], "HSE06-D3(BJ)": [-8.5, -6.7, -5.5], "ωB97M-V": [-9.1, -7.2, -5.8], "spread": [3.1, 2.5, 2.1]}}, "SiO₂": {"cell": "1.45 nm², 101 atoms before the gas, 1×1 k-points and 540 eV", "whole_molecule": {"held_by": "2 hydrogen bonds between its O and the face's H", "shortest_distances_Å": {"its O to the face's H": 1.9}, "bader_charge_of_the_bound_molecule_e": 0.0, "binding_energy_eV": {"r²SCAN+rVV10": -0.76, "rev-vdW-DF2": -0.64, "optB88-vdW": -0.95, "HSE06-D3(BJ)": -0.89, "ωB97M-V": -0.78, "spread": "0.31 eV (41%)"}, "vibrations": "calculated", "desorption": {"log10_prefactor_per_second_at_250_C": 17.6, "log10_rate_constant_per_second": {"r²SCAN+rVV10": [9.9, 11.4, 12.3], "rev-vdW-DF2": [11.3, 12.5, "at once"], "optB88-vdW": [7.5, 9.5, 10.8], "HSE06-D3(BJ)": [8.3, 10.1, 11.3], "ωB97M-V": [9.6, 11.1, 12.2], "spread": [3.8, 3.0, null]}}}, "fastest_reaction_by_r²SCAN+rVV10_at_250_C": {"equation": "Mo(CO)₆ → Mo(CO)₅* + CO", "sort": "loss of its CO to the gas", "lengths_at_its_top_Å": {"Mo–C, parting": 3.02, "Mo–O, forming": 2.88}, "barrier_eV": {"r²SCAN+rVV10": 1.13, "rev-vdW-DF2": 1.16, "optB88-vdW": 1.09, "HSE06-D3(BJ)": 1.14, "ωB97M-V": 0.99, "spread": "0.17 eV (15%)"}, "top_eV": {"r²SCAN+rVV10": 0.37, "rev-vdW-DF2": 0.52, "optB88-vdW": 0.14, "HSE06-D3(BJ)": 0.25, "ωB97M-V": 0.22, "spread": "0.38 eV (103%)"}, "reaction_energy_with_the_by_product_in_the_gas_eV": {"r²SCAN+rVV10": 0.25, "rev-vdW-DF2": 0.41, "optB88-vdW": 0.06, "HSE06-D3(BJ)": 0.16, "ωB97M-V": 0.05, "spread": "0.36 eV (144%)"}, "desorption_barrier_of_the_by_product_eV": {"r²SCAN+rVV10": 0.11, "rev-vdW-DF2": 0.09, "optB88-vdW": 0.14, "HSE06-D3(BJ)": 0.12, "ωB97M-V": 0.11, "spread": "0.05 eV (45%)"}, "vibrations": "calculated", "log10_prefactor_per_second_at_250_C": 13.3}, "log10_rate_of_the_fastest_reaction_per_site_per_second": {"r²SCAN+rVV10": [-5.7, -4.7, -4.0], "rev-vdW-DF2": [-7.4, -6.1, -5.2], "optB88-vdW": [-2.9, -2.5, -2.1], "HSE06-D3(BJ)": [-4.2, -3.5, -3.0], "ωB97M-V": [-3.8, -3.2, -2.7], "spread": [4.5, 3.6, 3.1]}}}, "co_reactant_on_what_the_precursor_leaves_at_250_C": {"SiO₂": {"the_fragment": "It's the product of Mo(CO)₆ → Mo(CO)₅* + CO. The fragment is taken as given. By r²SCAN+rVV10 at 250 °C and 10 Pa it forms at 10^-4.7 s⁻¹ for each site. An atom that is called the face's may be the fragment's.", "cell": "1.45 nm², 112 atoms before the gas, 1×1 k-points and 540 eV", "doubts": ["Some of these results are doubtful; see the notes after them."], "whole_molecule": {"held_by": "no bond or hydrogen bond, going by distances", "shortest_distances_Å": {"its H to the face's Si": 3.43}, "bader_charge_of_the_bound_molecule_e": 0.0, "binding_energy_eV": {"r²SCAN+rVV10": -0.07, "rev-vdW-DF2": -0.12, "optB88-vdW": -0.1, "HSE06-D3(BJ)": -0.1, "ωB97M-V": -0.05, "spread": "0.07 eV"}, "vibrations": "calculated", "desorption": {"log10_prefactor_per_second_at_250_C": 11.3, "log10_rate_constant_per_second": {"r²SCAN+rVV10": [11.5, 11.5, 11.5], "rev-vdW-DF2": [10.9, 11.0, 11.0], "optB88-vdW": [11.2, 11.2, 11.2], "HSE06-D3(BJ)": [11.1, 11.2, 11.2], "ωB97M-V": [11.7, 11.7, 11.6], "spread": [0.8, 0.7, 0.6]}}}, "fastest_reaction_by_r²SCAN+rVV10_at_250_C": {"equation": "Mo(CO)₅* + H₂ → Mo(CO)₅(H₂), which leaves the face", "sort": "displacement of the whole fragment from the face", "lengths_at_its_top_Å": {"Mo–O, parting": 3.05, "Mo–H, forming": 2.65}, "barrier_eV": {"r²SCAN+rVV10": 0.42, "rev-vdW-DF2": 0.44, "optB88-vdW": 0.45, "HSE06-D3(BJ)": 0.39, "ωB97M-V": 0.41, "spread": "0.06 eV (14%)"}, "top_eV": {"r²SCAN+rVV10": 0.35, "rev-vdW-DF2": 0.31, "optB88-vdW": 0.36, "HSE06-D3(BJ)": 0.29, "ωB97M-V": 0.36, "spread": "0.07 eV (20%)"}, "reaction_energy_with_the_by_product_in_the_gas_eV": {"r²SCAN+rVV10": 0.83, "rev-vdW-DF2": 0.69, "optB88-vdW": 1.06, "HSE06-D3(BJ)": 0.88, "ωB97M-V": 0.79, "spread": "0.37 eV (45%)"}, "desorption_barrier_of_the_by_product_eV": {"r²SCAN+rVV10": 0.82, "rev-vdW-DF2": 0.72, "optB88-vdW": 0.97, "HSE06-D3(BJ)": 0.97, "ωB97M-V": 0.81, "spread": "0.25 eV (30%)"}, "vibrations": "calculated", "log10_prefactor_per_second_at_250_C": 10.7}, "log10_rate_of_the_fastest_reaction_per_site_per_second": {"r²SCAN+rVV10": [0.0, 1.2, 1.9], "rev-vdW-DF2": [0.7, 1.6, 2.2], "optB88-vdW": [-2.5, -0.1, 1.4], "HSE06-D3(BJ)": [-0.3, 1.5, 2.3], "ωB97M-V": [0.1, 1.2, 1.9], "spread": [3.2, 1.7, 0.9]}, "other_reactions": [{"equation": "Mo(CO)₅* + H₂ → Mo(CO)₄(H₂)* + CO", "doubts": ["Some of these results are doubtful; see the notes after them."], "r²SCAN+rVV10": {"top_eV": 1.08, "reaction_energy_with_the_by_product_in_the_gas_eV": 0.98}, "notes_on_the_results": {"doubts": ["Its saddle is DFT's version of a proposed path's top, and wasn't joined to the reactants and the product, so a higher one may lie on the way."]}}], "notes_on_the_results": {"doubts": ["D3's coefficients for Mo switch near these structures, by a step of about 0.08 eV for each such atom, so HSE06-D3(BJ)'s values are less sure."]}}}, "comparison": {"about": "These are calculated steps on ideal slabs, and no forecast of whether or where a film grows, even where the methods agree. A rule that we built on such steps called 22 of 50 published cases of selective deposition rightly (44%), where always saying “no selectivity” gets 25. What follows comes from the same states as the rates above. The precursor's uptake is how often an empty site gains it for at least a second. Where the bound molecule stays that long, every collision is assumed to count, less any that a calculated saddle before that state turns back. Otherwise it's the collisions times the chance of its likeliest reaction that leaves its central atom there. It has a range where a product can fall back or carry that atom off, or where the whole molecule, if it ignored its neighbours, would fill most sites but leaves within a second, as the further step that uses that state up takes a second or no time. Where r²SCAN+rVV10 has a by-product leave within that second, its calculated exit is the further step, and gives no range.", "log10_of_the_precursor's_uptake_on_H-terminated Ge_over_that_on_SiO₂": {"r²SCAN+rVV10": [-5.1, -3.8, -3.0], "rev-vdW-DF2": [-4.2, -3.1, -2.4], "optB88-vdW": [-6.0, -4.6, -3.6], "HSE06-D3(BJ)": [-4.3, -3.2, -2.5], "ωB97M-V": [-5.2, -4.0, -3.1], "spread": [1.8, 1.5, 1.2]}, "at_250_C": "By r²SCAN+rVV10, on H-terminated Ge the precursor is taken up by reacting (Mo(CO)₆ → Mo(CO)₅* + CO), at about 10^-9 s⁻¹. On H-terminated Ge every H is taken to stay, but some may leave as H₂ at this temperature, and the uptake at the freed atoms, which is left out, could be far faster and so overturn any lead of the other face's. On SiO₂ the precursor is taken up by reacting (Mo(CO)₆ → Mo(CO)₅* + CO), at about 10^-5 s⁻¹. Its calculated uptake is at least tenfold faster on SiO₂ by all 5 methods. It's under 10^-4 s⁻¹ on both by r²SCAN+rVV10 and rev-vdW-DF2."}, "run_times": {"about": "Measured hours of all the calculations that this pair draws on, most of which other records share. A card is a GPU.", "programs": ["dft", "dft", "PET-MAD-S 1.6.0", "dft-python", "simple-dftd3 1.7"], "r²SCAN+rVV10": {"core_hours": 315.12}, "rev-vdW-DF2": {"core_hours": 10.2}, "optB88-vdW": {"core_hours": 8.54}, "HSE06-D3(BJ)": {"core_hours": 66.5, "card_hours": 0.04}, "ωB97M-V": {"core_hours": 313.28, "card_hours": 0.08}, "searches, and other runs": {"core_hours": 302.02, "card_hours": 0.11}}}